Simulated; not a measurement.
{"formula": "SrCeO3", "space_group": "Pnma", "property": "large polarons", "method": {"name": "r²SCAN, by Fröhlich's model and Feynman's solution of it, from the band masses, the Born charges and the vibrations at Γ", "program": "dft", "known_error": "In our tests on six simple semiconductors and halides, the electrons' coupling lay within 20% of the value that follows from measurements in five (listed by Devreese, arXiv:cond-mat/0004497) and was half of it in CuCl (whose measured phonon we took from memory), and holes, edges of d or f bands and compounds of Pb, Bi or Po weren't tested."}, "notes": ["A semilocal functional puts the empty 4f levels of Ce too low, which tends to make the screening too strong. An electron in those levels may really stay on one atom, which the model leaves out.", "Masses are in electron masses, at the polar phonons' energy from each band edge, and α is the Fröhlich coupling. The model leaves out short-range forces, which can trap a carrier whatever its α.", "Here k is in the reciprocal vectors of the cell that is given.", "The remaining notes are on the crystal's structure and ground state.", "The gap in r²SCAN is typically 20 to 30% too narrow, by our tests."], "caution": "The crystal's structure or ground state is in some doubt; see the notes after the results.", "values": {"electron_frohlich_coupling": null, "electron_polaron_binding_meV": null, "electron_polaron_mass_m_e": null, "hole_frohlich_coupling": 5.46, "hole_polaron_binding_meV": 365, "hole_polaron_mass_m_e": null, "mean_longitudinal_polar_phonon_meV": 61}, "structure": {"cell": {"a": 6.172, "b": 8.599, "c": 6.008}, "sites": [["Sr", "4c", 0.0479, 0.25, 0.4864], ["Ce", "4a", 0, 0, 0], ["O", "4c", 0.4542, 0.25, 0.6083], ["O", "8d", 0.2015, 0.5585, 0.7009]], "relaxed_in": "r²SCAN", "starting_structure": "a calculated one from the Materials Project"}, "ground_state": {"method": "r²SCAN", "program": "dft", "energy_above_hull_meV_per_atom": 21, "magnetic_order": "none"}, "notes_on_the_results": {"notes": ["ε∞ is 4.76 and ε₀ is 27.4, and 1/ε∞ − 1/ε₀, as a mean over directions, is 0.173. The longitudinal polar modes that screen most lie between 32 and 74 meV.", "Electrons, at Γ: their bands are flat in some direction, so they have no mass, and the model doesn't apply.", "Holes, at Γ: the conductivity mass is 3.5, and α uses ⟨√m⟩² = 4.3. Summed over the polar modes, α is 5.46, and with a mean phonon of 62 meV the length √(ħ/2mω) is 3.8 Å. The polaron is bound by 365 meV, and its mass is 42. With the band's anisotropy, the coupling is taken to add to the polaron's mass as α = 6.77 would in a round band. By direction and band, the masses run from about 2.1 to 8.9 or more, so one mass stands for them only roughly. The polaron's mass counts as no value, since at so strong a coupling it rises steeply with any error in α, and the carrier may trap itself. Another valley at the zone-boundary point k = (0.5, 0, 0.5), 0.13 eV further from the gap, is left out.", "The remaining notes are on the crystal's structure and ground state.", "Learned potentials relaxed some other structures of this formula and put them higher, and DFT didn't calculate them, so one may still be lower."]}, "run_times": {"this_property": ["r²SCAN DFPT Γ-point phonons, permittivity and Born charges with their ground state (20 atoms, 72 k-points, 288-point k-mesh for the field's response in a reduced basis): 2.1 min on one H100 GPU.", "r²SCAN single point with band energies (20 atoms, 36 k-points, bands at 56 k-points): 14 s on 16 vCPUs (AMD EPYC).", "r²SCAN single point with band energies, 3 runs (20 atoms, 36 k-points, bands at 4 k-points): 11 to 14 s each on 4 vCPUs (AMD EPYC), summing to 38 s.", "Together these used 6.3 vCPU-minutes and 2.1 min of an H100."]}}